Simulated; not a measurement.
{"subject": "Segregation of P to the coincidence interface of Ir(111) with N-terminated wurtzite AlN(000-1)", "series": ["Guests at the coincidence interface of Ir(111) with N-terminated wurtzite AlN(000-1), in which the guest changes", "P at the interfaces of Ir (fcc), in which the other material or the faces that meet changes"], "method": "Plane-wave PAW r²SCAN, at a cutoff of 570 eV, with no spin–orbit coupling, zero-point energy or entropy. The periodic cell has 141 sites and one guest for every 0.77 nm² of the interface, 9.4 Å from its images. Its size is fixed, and its second interface, whose atoms are held, is 13.2 Å away across the Ir. The learned potential PET-MAD proposed forms at the interface from 48 starts. r²SCAN relaxed 6 of those forms, mostly the likeliest to be lowest. The perfect crystal, in a cell of 108 sites, was searched likewise. The starts had the guest both on sites and in holes, and an atom that it replaces goes to the perfect crystal. A guest beside a vacancy wasn't tried, and a large one may lie lower there. Nor was it tried on the sites of the AlN or inside that, where it may lie lower. Relaxations ran to 0.015 eV/Å, looser than the program's default, on 6 k-points with a Gaussian smearing of 0.25 eV. Each energy is a single point on 31 k-points, at a smearing of 0.15 eV, with a search for lower electronic states, extrapolated to no smearing. In those the program solves a few k-points and interpolates to the rest, which isn't its default, and the search's trials take a coarser mesh. The other cells' meshes are about as dense. The other methods are such single points on r²SCAN's lowest structures, scaled to their own volume of Ir: PBEsol (480 eV, lengths × 0.9959) and RPBE (480 eV, lengths × 1.011). Neighbours are an element's atoms up to 1.25 times as far as its nearest. A segregation energy is a form's energy less that of the guest's lowest form in the perfect crystal, so a negative one means that the interface binds it. Whether the guest would dissolve or precipitate isn't tested.", "known_errors": "In our tests on 6 cases at interfaces, twice the area moved the lowest segregation energy by 0.04 eV on average (8% of the mean size, and at most 0.11 eV), and the change in the work of separation by 0.07 eV on average (8% of the mean size, and at most 0.18 eV). Harder searches on other potentials found a form over 0.05 eV lower, in the bulk or at the interface, in none of 20 random cases, and on the faces in 4 of 20. None of those tests had a compound wire or SiO2. ", "lab_check": "Too few measurements could be compared to pass or fail our segregation energies at interfaces. Against the only one, a loosely measured enthalpy at Al's interface with Al₂O₃, r²SCAN bound the guest too weakly, by 57% of the measured size.", "clean_interface": {"method": "r²SCAN", "surface_cells_of_wire_and_partner": [4, 3], "angle_between_their_shortest_lattice_vectors_deg": 30.0, "wire_strain_percent": 0, "partner_principal_strains_percent": [1.0, 1.0], "wire_thickness_A": 13.2, "partner_thickness_A": 10.2, "wire_atoms_in_a_full_layer": 12, "wire_atoms_added_at_the_interface": -3, "wires_outer_layers": [{"atoms": 9, "spacing_from_the_partners_first_layer_A": 2.0}], "pairs_across_the_interface": {"Ir-Al": {"shortest_A": 3.0, "within_3.14_A": {"pairs_per_nm2": 23.4, "mean_A": 3.01}}, "Ir-N": {"shortest_A": 2.09, "within_2.54_A": {"pairs_per_nm2": 11.7, "mean_A": 2.09}}}, "work_of_separation_J_m2": 4.18, "parted_face": "The faces keep the interface's own arrangement or number of atoms, so they aren't both perfect.", "work_of_adhesion_against_a_perfect_face_J_m2": 3.05, "work_of_parting_one_layer_within_the_wire_J_m2": 5.05, "found_by": "learned potentials' searches over translations and the number of the wire's atoms, with the lowest forms relaxed in r²SCAN. The orientation and termination were chosen, and the interface was kept sharp."}, "in_the_perfect_crystal": [{"form": "in place of Ir", "r²SCAN": {"site_without_the_guest": {"neighbours": "12 Ir at a mean 2.72 Å", "Voronoi_volume_A3": 14.2}, "guest_off_that_site_A": 0.43, "guest_to_neighbours_A": {"Ir": [2.42, 2.43, 2.44, 2.45, 2.72, 2.74, 2.75, 2.76]}, "guest_Voronoi_volume_A3": 14.0, "largest_move_of_the_host_A": 0.03, "guest_Bader_charge_e": 0.17, "guest_Hirshfeld_moment_muB": 0.0}, "PBEsol": {"guest_Hirshfeld_moment_muB": 0.0}, "RPBE": {"guest_Hirshfeld_moment_muB": 0.0}}, {"form": "interstitial", "r²SCAN": {"nearest_site_of_the_clean_cell_A": 1.92, "guest_to_neighbours_A": {"Ir": [2.18, 2.18, 2.18, 2.18, 2.18, 2.18]}, "guest_Voronoi_volume_A3": 10.3, "largest_move_of_the_host_A": 0.26, "guest_Bader_charge_e": 0.82, "guest_Hirshfeld_moment_muB": 0.0, "above_the_lowest_eV": 1.87}}], "at_the_interface": [{"form": "interstitial, 1.4 Å from the plane", "such_places_per_nm2": 3.91, "r²SCAN": {"nearest_site_of_the_clean_cell_A": 2.32, "guest_to_neighbours_A": {"Ir": [2.39, 2.39, 2.39, 2.4, 2.4, 2.41], "Al": [2.97], "N": [3.11, 3.12, 3.12]}, "guest_Voronoi_volume_A3": 13.3, "largest_move_of_the_host_A": 0.12, "guest_Bader_charge_e": 0.27, "guest_Hirshfeld_moment_muB": 0.0, "segregation_energy_eV": -2.49}, "PBEsol": {"guest_Hirshfeld_moment_muB": 0.0}, "RPBE": {"guest_Hirshfeld_moment_muB": 0.0}}, {"form": "near a site of Ir, whose atom it has pushed into a hole, 1.3 Å from the plane", "such_places_per_nm2": 11.72, "r²SCAN": {"site_without_the_guest": {"neighbours": "1 N at a mean 2.09 Å and 7 Ir at a mean 2.71 Å", "Voronoi_volume_A3": 15.9}, "guest_to_the_pushed_atom_A": 2.29, "guest_off_that_site_A": 0.87, "guest_to_neighbours_A": {"Ir": [2.29, 2.3, 2.3, 2.36, 2.46, 2.84], "N": [2.91, 3.06, 3.09]}, "guest_Voronoi_volume_A3": 14.2, "largest_move_of_the_host_but_for_the_pushed_atom_A": 0.22, "guest_Bader_charge_e": 0.32, "guest_Hirshfeld_moment_muB": 0.0, "segregation_energy_eV": -2.34}}, {"form": "in place of Ir, 0.8 Å from the plane (the roomiest site)", "such_places_per_nm2": 11.72, "r²SCAN": {"site_without_the_guest": {"neighbours": "1 N at a mean 2.09 Å and 7 Ir at a mean 2.71 Å", "Voronoi_volume_A3": 15.9}, "guest_off_that_site_A": 0.7, "guest_to_neighbours_A": {"N": [1.76], "Ir": [2.27, 2.3, 2.4]}, "guest_Voronoi_volume_A3": 14.9, "largest_move_of_the_host_A": 0.22, "guest_Bader_charge_e": 0.84, "guest_Hirshfeld_moment_muB": 0.0, "segregation_energy_eV": -2.2}}, {"form": "on a site of Ir, whose atom it has pushed into a hole, 1.0 Å from the plane", "such_places_per_nm2": 11.72, "r²SCAN": {"site_without_the_guest": {"neighbours": "1 N at a mean 2.09 Å and 7 Ir at a mean 2.71 Å", "Voronoi_volume_A3": 15.9}, "guest_to_the_pushed_atom_A": 4.74, "guest_off_that_site_A": 0.54, "guest_to_neighbours_A": {"N": [1.76], "Ir": [2.33, 2.47, 2.47, 2.59]}, "guest_Voronoi_volume_A3": 14.3, "largest_move_of_the_host_but_for_the_pushed_atom_A": 1.09, "guest_Bader_charge_e": 0.78, "guest_Hirshfeld_moment_muB": 0.0, "segregation_energy_eV": -1.25}}, {"form": "in place of Ir, 3.1 Å from the plane", "such_places_per_nm2": 11.72, "r²SCAN": {"site_without_the_guest": {"neighbours": "11 Ir at a mean 2.71 Å", "Voronoi_volume_A3": 15.0}, "guest_off_that_site_A": 0.45, "guest_to_neighbours_A": {"Ir": [2.32, 2.34, 2.35, 2.5, 2.6, 2.75, 2.81]}, "guest_Voronoi_volume_A3": 14.3, "largest_move_of_the_host_A": 0.37, "guest_Bader_charge_e": 0.22, "guest_Hirshfeld_moment_muB": 0.0, "segregation_energy_eV": -1.08}}], "lowest_form": {"segregation_energy_eV": {"r²SCAN": -2.49, "PBEsol": -2.57, "RPBE": -2.27}, "agreement": "The methods agree on the sign. In r²SCAN, PBEsol and RPBE the interface binds the guest. They span 0.30 eV, or 12% of the largest."}, "cohesion": {"method": "The cell is parted between its two materials by 13 Å of vacuum, with a dipole correction, and relaxed. The change in the work of separation is the guest's energy on the faces less that in its lowest form at the interface (Rice and Wang's measure), so a positive one strengthens it and a negative one embrittles it. This is ideal brittle parting, with no plasticity, and it matters only as far as the guest gathers there. r²SCAN relaxed 4 of the potential's forms on the faces. The two materials stay joined at the cell's second interface.", "lab_check": "This sort missed its lab check, of the sign of a guest's effect on adhesion. With the guest in the lowest form that counted on either face, r²SCAN (in some cases r²SCAN+rVV10) had the right sign in 12 of 13 cases where it lowers a measured adhesion, and in 6 of 11 where it raises one (3 of 11 before we found values on oxides' faces unsound, and stopped counting them). With the guest kept on the wire's face those were 9 of 13 and 9 of 11. Most of the measurements are loose, and a bare face can be far more reactive than a real one.", "doubts": ["Some of these results are doubtful; see the notes after them."], "with_the_guest_on_the_face_of_the_wire": {"form": "added, 1.5 Å beyond the outermost plane of the face of Ir", "r²SCAN": {"guest_to_neighbours_A": {"Ir": [2.27, 2.27, 2.27]}, "largest_move_of_the_host_A": 0.2, "guest_Bader_charge_e": 0.1, "guest_Hirshfeld_moment_muB": 0.0, "change_in_work_function_eV": 0.09, "segregation_energy_eV": -4.39}, "PBEsol": {"guest_Hirshfeld_moment_muB": 0.0}, "RPBE": {"guest_Hirshfeld_moment_muB": 0.0}, "change_in_work_of_separation_eV_per_guest": {"r²SCAN": -1.9, "PBEsol": -1.54, "RPBE": -1.78}, "at_this_coverage": {"r²SCAN": {"J_m2": -0.4, "percent_of_the_clean_work": -9.5}}, "agreement": "The methods agree on the sign. In r²SCAN, PBEsol and RPBE it lowers the work of separation of the interface. They span 0.36 eV, or 19% of the largest."}, "with_the_guest_on_the_face_of_the_other_material": {"form": "added, 1.1 Å beyond the outermost plane of the face of AlN", "r²SCAN": {"guest_to_neighbours_A": {"N": [1.8, 1.87, 1.87]}, "largest_move_of_the_host_A": 0.39, "guest_Bader_charge_e": 1.79, "guest_Hirshfeld_moment_muB": 0.0, "change_in_work_function_eV": 0.45, "segregation_energy_eV": -3.87}, "PBEsol": {"guest_Hirshfeld_moment_muB": 0.0}, "RPBE": {"guest_Hirshfeld_moment_muB": 0.0}, "change_in_work_of_separation_eV_per_guest": {"r²SCAN": -1.38, "PBEsol": -2.14, "RPBE": -1.77}, "at_this_coverage": {"r²SCAN": {"J_m2": -0.29, "percent_of_the_clean_work": -6.9}}, "agreement": "The methods agree on the sign. In r²SCAN, PBEsol and RPBE it lowers the work of this parting, which isn't the easiest. They span 0.76 eV, or 36% of the largest."}, "notes_on_the_results": {"doubts": ["In r²SCAN, PBEsol and RPBE, on the faces, the cell without the guest is magnetic, and the guest can change its moments.", "So its faces are metastable, and the value of a guest that disturbs them is unsure by up to about 1.0 eV."]}}, "structure": {"about": "The lowest form at the interface, relaxed in r²SCAN, in Å, from the guest outwards. The interface is normal to z.", "cell": [[8.156, 4.709, 0.0], [-8.156, 4.709, 0.0], [0.0, 0.0, 23.453]], "atoms": "P 0.00 0.00 0.00; Ir 1.15 2.04 0.46; Ir 1.19 -2.02 0.46; Ir -2.35 -0.02 0.46; Ir -0.04 -1.60 -1.80; Ir 1.40 0.76 -1.80; Ir -1.36 0.84 -1.80; Al 0.00 0.00 2.97; Ir 3.03 0.01 0.42; Ir -1.51 -2.63 0.42; Ir -1.52 2.62 0.42; N 0.93 -1.59 2.51; N -1.84 -0.01 2.51; N 0.91 1.60 2.51; Ir -2.74 -1.57 -1.70; Ir 2.74 -1.59 -1.70; Ir 0.01 3.17 -1.70; Ir 1.37 -0.79 -3.98; Ir -1.37 -0.79 -3.98; Ir 0.00 1.58 -3.98; Al 0.00 -3.14 2.98; Al 2.72 1.57 2.98; Al -2.72 1.57 2.98; N -1.80 -3.11 2.43; N 3.60 0.00 2.43; N -1.79 3.12 2.43; Al 2.73 -1.57 3.01; Al -2.73 -1.57 3.01; Al 0.00 3.15 3.01; Ir 1.38 -3.90 -1.72; Ir 2.69 3.15 -1.72; Ir -4.07 0.75 -1.72; Ir 4.12 0.82 -1.73; Ir -4.20 -2.12 0.43; Ir -4.22 2.13 0.43; N 0.00 0.00 4.87; Ir 2.74 1.58 -3.98; Ir 0.00 -3.16 -3.98; Ir -2.73 1.58 -3.98; N -4.51 1.60 2.42; N -4.52 -1.60 2.41; Ir -4.08 -0.78 -3.94; Al 0.90 -1.57 5.44; Al 0.91 1.57 5.44; Al -1.82 0.01 5.44; Ir -2.72 -3.14 -3.96; Ir 4.08 -0.78 -3.96; N 0.00 -3.14 4.87; N 2.72 1.57 4.87; N -2.72 1.58 4.87; N 2.73 -1.57 4.89; N -2.72 -1.57 4.89; N 0.00 3.15 4.89; Ir 5.39 -1.55 -1.73; Al -5.44 0.00 2.87; Al 5.44 0.00 2.88; Ir 0.00 0.00 -6.20; Al -1.81 -3.15 5.44; Al 3.63 0.01 5.44; Al -1.82 3.15 5.44; Ir 2.71 0.01 -6.17; Ir -1.35 -2.35 -6.17; Ir -1.36 2.34 -6.17; Ir 1.36 -2.37 -6.17; Ir 1.37 2.37 -6.17; Ir -2.74 0.01 -6.17; Ir -5.43 1.57 -3.94; Ir 6.80 0.73 -1.73; Al -4.53 1.56 5.44; Al -4.54 -1.57 5.44; N -5.44 0.00 4.81; N 5.44 0.00 4.81; N 0.90 -1.58 7.33; N 0.91 1.57 7.33; N -1.82 0.01 7.33; N -7.28 0.00 2.41; Ir 4.08 -2.34 -6.18; Ir 4.09 2.35 -6.18; Al 0.00 0.00 7.89; Ir -6.80 -0.78 -3.94; Ir -7.89 -0.01 0.43; Ir 6.80 -0.78 -3.96; N 3.63 0.01 7.33; N -1.81 -3.15 7.33; N -1.82 3.14 7.33; Ir -5.44 0.00 -6.19; Ir 5.44 0.00 -6.19; Al 2.72 -1.57 7.88; Al -2.72 -1.57 7.88; Al 0.00 3.14 7.88; Al 0.00 -3.14 7.92; Al 2.72 1.57 7.92; Al -2.72 1.57 7.92; Ir 0.01 -1.58 -8.39; Ir 1.36 0.80 -8.39; Ir -1.37 0.78 -8.39; N -4.53 1.56 7.33; N -4.54 -1.57 7.33; Ir 2.72 -1.57 -8.37; Ir 0.00 3.14 -8.37; Ir -2.72 -1.57 -8.37; Al -7.24 0.01 5.44; Ir 4.07 0.78 -8.39; Ir -1.36 -3.91 -8.39; Ir -2.71 3.13 -8.39; Ir -4.08 0.80 -8.39; Al 5.44 0.00 7.90; Al -5.44 0.00 7.90; N 0.00 0.00 9.77; Ir -5.43 -1.57 -8.39; Ir 8.14 0.00 -6.18; N 2.72 -1.57 9.77; N 0.00 3.14 9.77; N -2.72 -1.57 9.77; N -7.25 0.01 7.33; N 2.72 1.57 9.86; N 0.00 -3.14 9.86; N -2.72 1.57 9.86; Al 0.92 -1.54 10.42; Al 0.87 1.57 10.42; Al -1.80 -0.03 10.42; Ir 1.35 -0.80 -10.58; Ir 0.02 1.57 -10.58; Ir -1.37 -0.77 -10.58; Ir -6.81 0.78 -8.39; Al 3.64 -0.03 10.42; Al -1.85 -3.14 10.42; Al -1.80 3.17 10.42; Ir 2.72 1.57 -10.59; Ir 0.00 -3.14 -10.59; Ir -2.72 1.57 -10.59; N 5.44 0.00 9.77; N -5.44 0.00 9.77; Ir 4.07 -0.77 -10.58; Ir -2.70 -3.13 -10.58; Ir -1.37 3.91 -10.58; Ir -4.09 -0.80 -10.58; Al -4.52 -1.54 10.42; Al -4.57 1.57 10.42; Ir -5.42 1.57 -10.58; Ir -6.81 -0.77 -10.58; Al -7.24 -0.03 10.42"}, "run_times": ["relaxations with the learned potential PET-MAD, which propose the guest's sites, 3 runs (108 to 141 atoms): 138 to 309 s each on 16 vCPUs (AMD EPYC, Intel Xeon).", "r²SCAN relaxation, 17 runs (108 to 142 atoms): 135 to 2,076 s each on 8 vCPUs (AMD EPYC, Intel Xeon).", "r²SCAN single point, with a search for lower electronic states, in the DFT code, 7 runs (108 to 142 atoms): 302 to 2,313 s each on 16 vCPUs (AMD EPYC, Intel Xeon).", "r²SCAN single point, with a search for lower electronic states, in the DFT code, 3 runs (108 to 141 atoms): 38 to 128 s each on one H200.", "PBEsol stresses of the perfect crystal, for its lattice, in the DFT code (1 atoms): 5 s on 16 vCPUs (AMD EPYC).", "PBEsol single point, with a search for lower electronic states, in the DFT code, 3 runs (108 to 141 atoms): 21 to 81 s each on one H200.", "RPBE stresses of the perfect crystal, for its lattice, in the DFT code (1 atoms): 5 s on 16 vCPUs (AMD EPYC).", "RPBE single point, with a search for lower electronic states, in the DFT code, 3 runs (108 to 141 atoms): 22 to 77 s each on one H200.", "PBEsol single point, with a search for lower electronic states, in the DFT code, 4 runs (142 atoms): 22 to 111 s each on one H100.", "PBEsol single point, with a search for lower electronic states, in the DFT code (141 atoms): 329 s on 16 vCPUs (Intel Xeon).", "RPBE single point, with a search for lower electronic states, in the DFT code, 4 runs (142 atoms): 25 to 94 s each on one H100.", "RPBE single point, with a search for lower electronic states, in the DFT code (141 atoms): 339 s on 16 vCPUs (AMD EPYC).", "r²SCAN relaxation, 3 runs (141 to 142 atoms): 1,514 to 2,609 s each on 16 vCPUs (AMD EPYC, Intel Xeon).", "r²SCAN relaxation, 5 runs (141 to 142 atoms): 23 to 64 s each on one H100.", "r²SCAN single point, with a search for lower electronic states, in the DFT code, 4 runs (142 atoms): 114 to 170 s each on one H100."]}